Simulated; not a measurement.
{"material": "ScIr on H-terminated diamond(001)", "family": "contacts to diamond", "design": {"semiconductor": "diamond", "face": "(001)", "contact": "ScIr", "termination": "H"}, "name": "ScIr on H-terminated diamond(001)", "semiconductor": "diamond", "semiconductor_face": "(001)", "contact": "ScIr", "contact_structure": "relaxed from COD 1537629", "contact_space_group": "Pm-3m", "spin": "none, so any magnetic order is left out", "terminating_element": "H", "segregated_element": null, "method": "Periodic cells of alternating semiconductor and contact, each with two interfaces and its own orientation of the contact, which takes the strain. The learned potential PET-MAD chose each cell's endings and arrangement. Our DFT code then relaxed all but the semiconductor's middle in r²SCAN (PAW, 480 eV). A barrier joins r²SCAN's Fermi level to the bulk's HSE06 band edges through the electrostatic potential in that middle, with spin–orbit coupling in the valence edge. It and the interface energy are means of the cell's two interfaces. The interface energy is against the bulk semiconductor and the strained contact, whose strain energy is the learned potential's, at the chemical potentials given, which are in the middle of any range that is left free, and against the pure element for any added atoms. That with no reservoir has each cell at the potentials that favour it least, of those that the two crystals allow. A relaxation has settled once its forces are under 0.12 eV/Å and the next step promises under 0.03 eV, or once they are under 0.35 eV/Å and two steps have gained under 0.03 eV.", "check_against_measurements": {"summary": "This method failed its comparison with measurements on such contacts. Against published hole barriers of 38 contacts on bare or terminated diamond, it was 0.62 eV off (root mean square), and 0.31 eV too high on average. The difference between two contacts or terminations was 0.66 eV off, which ties with the 0.67 eV of predicting none. Compounds and interface energies are unchecked. That comparison came before terminated faces were made to keep their order, and a rerun of most of those cases was no better. The calculated gap is 5.30 eV, against a measured 5.47 (as quoted by Baumann and Nemanich, Journal of Applied Physics 83, 2072, 1998). So these values are this method's, and aren't known to be a real contact's.", "properties": {}}, "notes": ["with one cell, the barrier is that of the arrangement found, and another search could give a different one", "every interface is clean and at 0 K; the search lets the outer 3 to 4 Å of each crystal mix, which for a reactive metal can take up most or all of the contact, as that may be only 11 Å thick", "the search is short and can miss the lowest arrangement, and the barriers have no image lowering or band bending", "the k-mesh is shifted to leave out the zone's centre, so states at a band's very edge aren't sampled; a negative barrier means that the Fermi level lies in the band, and its size is rough", "VASP supplied the band edges' small steps from the k-mesh to the true extrema, and the spin–orbit shift", "each face has one terminating atom for each of its outer atoms, and the search favoured arrangements that keep that layer on it under the contact"], "caution": "Some of these results are doubtful; see the notes after them.", "electron_barrier_eV": 4.89, "hole_barrier_eV": 0.41, "hse06_band_gap_eV": 5.3, "interface_energy_J_per_m2": 1.96, "interface_energy_with_no_reservoir_J_per_m2": 2.86, "values_are": "means over the cells", "cells_without_a_result": 0, "barrier_standard_error_eV": 0.14, "barrier_standard_error_is": "from the 0.14 eV by which such a contact's cells usually scatter", "chemical_potentials_against_the_elements_eV": {"C": 0.0, "Sc": -1.14, "Ir": -1.14}, "cells": [{"contact_face": "(100)", "contact_strains_percent": [-0.9, -0.9], "area_angstrom2": 50.7, "formula": "C176H16Ir20Sc25", "electron_barrier_eV": 4.89, "hole_barrier_eV": 0.41, "interface_energy_J_per_m2": 1.96, "k_mesh": [4, 4, 1], "largest_force_eV_per_angstrom": 0.197, "relaxation_settled": true, "thickest_mixed_layer_angstrom": 0.0, "contact_atoms": 45, "contact_atoms_over_3.6_angstrom_from_the_semiconductors": 45, "structure_from_the_learned_potential": {"lattice_angstrom": [[5.035, 5.035, 0.0], [-5.035, 5.035, 0.0], [2.633, -1.164, 41.93]], "species": ["Sc", "Sc", "Sc", "Sc", "Sc", "Ir", "Ir", "Ir", "Ir", "Ir", "Sc", "Sc", "Sc", "Sc", "Sc", "H", "H", "H", "H", "H", "H", "H", "H", "C", "C", "C", "C", "C", "C", "C", "C", "C", "C", "C", "C", "C", "C", "C", "C", "C", "C", "C", "C", "C", "C", "C", "C", "C", "C", "C", "C", "C", "C", "C", "C", "C", "C", "C", "C", "C", "C", "C", "C", "C", "C", "C", "C", "C", "C", "C", "C", "C", "C", "C", "C", "C", "C", "C", "C", "C", "C", "C", "C", "C", "C", "C", "C", "C", "C", "C", "C", "C", "C", "C", "C", "C", "C", "C", "C", "C", "C", "C", "C", "C", "C", "C", "C", "C", "C", "C", "C", "C", "C", "C", "C", "C", "C", "C", "C", "C", "C", "C", "C", "C", "C", "C", "C", "C", "C", "C", "C", "C", "C", "C", "C", "C", "C", "C", "C", "C", "C", "C", "C", "C", "C", "C", "C", "C", "C", "C", "C", "C", "C", "C", "C", "C", "C", "C", "C", "C", "C", "C", "C", "C", "C", "C", "C", "C", "C", "C", "C", "C", "C", "C", "C", "C", "C", "C", "C", "C", "C", "C", "C", "C", "C", "C", "C", "C", "C", "C", "C", "C", "C", "C", "C", "C", "C", "C", "C", "H", "H", "H", "H", "H", "H", "H", "H", "Sc", "Sc", "Sc", "Sc", "Sc", "Ir", "Ir", "Ir", "Ir", "Ir", "Sc", "Sc", "Sc", "Sc", "Sc", "Ir", "Ir", "Ir", "Ir", "Ir", "Sc", "Sc", "Sc", "Sc", "Sc", "Ir", "Ir", "Ir", "Ir", "Ir"], "cartesian_positions_angstrom": [[-1.037, 6.507, -17.31], [0.978, 2.479, -17.31], [-0.029, 9.528, -17.308], [-2.043, 3.486, -17.31], [1.985, 5.501, -17.31], [-3.055, 5.499, -15.559], [2.991, 3.488, -15.558], [0.975, 7.516, -15.559], [-0.03, 4.493, -15.562], [-1.037, 1.47, -15.558], [0.977, 2.479, -14.05], [-0.03, 9.524, -14.037], [-1.039, 6.504, -14.049], [-2.043, 3.484, -14.05], [1.983, 5.501, -14.048], [-1.248, 3.773, -9.819], [-1.24, 1.262, -9.82], [-1.242, 6.294, -9.821], [-3.79, 3.78, -9.824], [-1.232, 8.814, -9.826], [1.253, 6.295, -9.819], [1.248, 3.78, -9.825], [1.255, 1.259, -9.816], [-0.809, 3.775, -8.819], [0.812, 8.812, -8.821], [-0.806, 8.813, -8.82], [-0.803, 1.259, -8.82], [-0.804, 6.297, -8.82], [0.813, 6.293, -8.82], [0.816, 1.258, -8.818], [0.815, 3.776, -8.823], [-1.162, 2.516, -8.01], [-1.164, 5.037, -8.012], [-1.164, 7.555, -8.01], [3.874, 5.035, -8.011], [1.169, 7.553, -8.011], [-3.867, 5.034, -8.008], [1.168, 2.517, -8.009], [1.172, 5.036, -8.009], [-2.514, 2.518, -7.2], [-2.515, 5.034, -7.197], [2.524, 5.033, -7.198], [-2.515, 7.553, -7.198], [0.003, 7.555, -7.024], [0.004, 5.036, -7.022], [5.037, 5.034, -7.021], [0.003, 2.52, -7.022], [-2.512, 6.295, -6.277], [2.521, 3.774, -6.275], [2.521, 6.293, -6.276], [-2.517, 3.775, -6.275], [0.004, 6.296, -6.174], [0.002, 1.261, -6.174], [0.0, 8.81, -6.17], [0.001, 3.777, -6.171], [3.765, 6.296, -5.335], [-3.762, 3.776, -5.335], [3.764, 3.775, -5.334], [-1.269, 6.293, -5.336], [-3.759, 6.293, -5.337], [1.275, 6.293, -5.335], [-1.272, 3.774, -5.333], [1.278, 3.775, -5.335], [-1.272, 7.552, -4.447], [-3.762, 5.034, -4.446], [-1.273, 2.516, -4.444], [3.764, 5.035, -4.449], [-1.274, 5.035, -4.446], [1.273, 7.553, -4.447], [1.272, 5.034, -4.447], [1.272, 2.516, -4.446], [0.0, 0.0, -3.561], [0.0, 2.518, -3.561], [-2.518, 2.518, -3.561], [-2.518, 5.036, -3.561], [2.518, 2.518, -3.561], [2.518, 5.036, -3.561], [0.0, 5.036, -3.561], [0.0, 7.553, -3.561], [0.0, 1.259, -2.67], [0.0, 3.777, -2.67], [-2.518, 3.777, -2.67], [-2.518, 6.294, -2.67], [2.518, 3.777, -2.67], [2.518, 6.294, -2.67], [0.0, 6.294, -2.67], [0.0, 8.812, -2.67], [-3.777, 3.777, -1.78], [1.259, 1.259, -1.78], [-1.259, 1.259, -1.78], [-1.259, 3.777, -1.78], [-1.259, 6.294, -1.78], [3.777, 3.777, -1.78], [1.259, 3.777, -1.78], [1.259, 6.294, -1.78], [-3.777, 5.036, -0.89], [1.259, 2.518, -0.89], [-1.259, 2.518, -0.89], [-1.259, 5.036, -0.89], [-1.259, 7.553, -0.89], [3.777, 5.036, -0.89], [1.259, 5.036, -0.89], [1.259, 7.553, -0.89], [-2.518, 2.518, 0.0], [-2.518, 5.036, 0.0], [0.0, 0.0, 0.0], [0.0, 2.518, 0.0], [0.0, 5.036, 0.0], [0.0, 7.553, 0.0], [2.518, 2.518, 0.0], [2.518, 5.036, 0.0], [-2.518, 3.777, 0.89], [-2.518, 6.294, 0.89], [0.0, 1.259, 0.89], [0.0, 3.777, 0.89], [0.0, 6.294, 0.89], [0.0, 8.812, 0.89], [2.518, 3.777, 0.89], [2.518, 6.294, 0.89], [-1.259, 1.259, 1.78], [-1.259, 3.777, 1.78], [-3.777, 3.777, 1.78], [1.259, 1.259, 1.78], [1.259, 3.777, 1.78], [1.259, 6.294, 1.78], [-1.259, 6.294, 1.78], [3.777, 3.777, 1.78], [-1.259, 2.518, 2.67], [-1.259, 5.036, 2.67], [-3.777, 5.036, 2.67], [1.259, 2.518, 2.67], [1.259, 5.036, 2.67], [1.259, 7.553, 2.67], [-1.259, 7.553, 2.67], [3.777, 5.036, 2.67], [0.0, 0.0, 3.561], [0.0, 2.518, 3.561], [-2.518, 2.518, 3.561], [-2.518, 5.036, 3.561], [2.518, 2.518, 3.561], [2.518, 5.036, 3.561], [0.0, 5.036, 3.561], [0.0, 7.553, 3.561], [-2.517, 6.294, 4.444], [2.516, 6.294, 4.444], [-2.516, 3.777, 4.444], [2.517, 3.776, 4.442], [0.001, 1.259, 4.452], [0.001, 3.776, 4.452], [0.001, 8.812, 4.454], [0.0, 6.295, 4.456], [1.274, 6.296, 5.339], [-1.273, 6.295, 5.339], [3.763, 6.292, 5.337], [-1.27, 3.777, 5.337], [-3.764, 6.292, 5.339], [-3.762, 3.776, 5.337], [1.273, 3.778, 5.335], [3.762, 3.776, 5.334], [-3.764, 5.033, 6.226], [1.274, 5.035, 6.224], [1.274, 7.554, 6.226], [3.764, 5.033, 6.227], [-1.276, 2.517, 6.224], [-1.276, 5.036, 6.225], [1.273, 2.519, 6.226], [-1.272, 7.555, 6.227], [-0.0, 5.035, 7.06], [-0.002, 2.518, 7.062], [0.001, -0.0, 7.066], [0.0, 7.555, 7.063], [2.516, 7.553, 7.166], [2.517, 5.035, 7.165], [-2.518, 5.035, 7.165], [2.517, 2.518, 7.166], [-0.002, 3.777, 7.916], [-0.0, 8.811, 7.915], [-0.001, 1.26, 7.913], [0.001, 6.296, 7.913], [2.52, 3.776, 8.092], [-2.52, 3.776, 8.091], [2.518, 6.295, 8.089], [-2.52, 6.294, 8.089], [1.163, 8.812, 8.902], [-1.165, 8.813, 8.903], [1.166, 6.296, 8.903], [1.167, 3.778, 8.903], [-1.166, 6.294, 8.901], [1.163, 1.259, 8.902], [-1.169, 3.776, 8.9], [-1.166, 1.257, 8.902], [0.807, 2.519, 9.712], [0.808, 5.038, 9.712], [0.808, 7.553, 9.718], [4.222, 5.035, 9.712], [-0.814, 7.552, 9.712], [-4.229, 5.035, 9.719], [-0.812, 2.519, 9.712], [-0.813, 5.034, 9.71], [1.239, 2.528, 10.715], [3.787, 5.032, 10.714], [1.242, 7.551, 10.721], [1.245, 5.038, 10.713], [-1.251, 7.548, 10.712], [-1.257, 5.04, 10.707], [-3.794, 5.034, 10.72], [-1.248, 2.522, 10.714], [-2.433, 3.33, 14.854], [-0.414, 9.376, 14.851], [0.59, 2.327, 14.86], [1.597, 5.346, 14.86], [-1.425, 6.354, 14.865], [-3.443, 5.345, 16.368], [0.586, 7.363, 16.369], [3.607, 6.354, 16.368], [-0.423, 4.339, 16.37], [2.602, 3.334, 16.37], [-2.433, 3.33, 18.117], [-0.419, 9.373, 18.117], [0.589, 2.323, 18.118], [1.595, 5.345, 18.119], [-1.426, 6.351, 18.12], [0.589, 7.36, 19.735], [-0.418, 4.338, 19.735], [3.61, 6.353, 19.735], [2.603, 3.332, 19.735], [-3.44, 5.345, 19.735], [-1.424, 6.35, 21.37], [-2.431, 3.329, 21.37], [1.597, 5.344, 21.37], [0.59, 2.322, 21.37], [-0.417, 9.372, 21.37], [0.59, 7.359, 23.005], [-0.417, 4.337, 23.004], [3.611, 6.352, 23.005], [2.604, 3.33, 23.005], [-3.438, 5.344, 23.004]]}, "structure_relaxed_in_r2scan": {"lattice_angstrom": [[5.035, 5.035, 0.0], [-5.035, 5.035, 0.0], [2.629, -1.154, 41.882]], "species": ["Sc", "Sc", "Sc", "Sc", "Sc", "Ir", "Ir", "Ir", "Ir", "Ir", "Sc", "Sc", "Sc", "Sc", "Sc", "H", "H", "H", "H", "H", "H", "H", "H", "C", "C", "C", "C", "C", "C", "C", "C", "C", "C", "C", "C", "C", "C", "C", "C", "C", "C", "C", "C", "C", "C", "C", "C", "C", "C", "C", "C", "C", "C", "C", "C", "C", "C", "C", "C", "C", "C", "C", "C", "C", "C", "C", "C", "C", "C", "C", "C", "C", "C", "C", "C", "C", "C", "C", "C", "C", "C", "C", "C", "C", "C", "C", "C", "C", "C", "C", "C", "C", "C", "C", "C", "C", "C", "C", "C", "C", "C", "C", "C", "C", "C", "C", "C", "C", "C", "C", "C", "C", "C", "C", "C", "C", "C", "C", "C", "C", "C", "C", "C", "C", "C", "C", "C", "C", "C", "C", "C", "C", "C", "C", "C", "C", "C", "C", "C", "C", "C", "C", "C", "C", "C", "C", "C", "C", "C", "C", "C", "C", "C", "C", "C", "C", "C", "C", "C", "C", "C", "C", "C", "C", "C", "C", "C", "C", "C", "C", "C", "C", "C", "C", "C", "C", "C", "C", "C", "C", "C", "C", "C", "C", "C", "C", "C", "C", "C", "C", "C", "C", "C", "C", "C", "C", "C", "C", "C", "H", "H", "H", "H", "H", "H", "H", "H", "Sc", "Sc", "Sc", "Sc", "Sc", "Ir", "Ir", "Ir", "Ir", "Ir", "Sc", "Sc", "Sc", "Sc", "Sc", "Ir", "Ir", "Ir", "Ir", "Ir", "Sc", "Sc", "Sc", "Sc", "Sc", "Ir", "Ir", "Ir", "Ir", "Ir"], "cartesian_positions_angstrom": [[-1.04, 6.497, -17.271], [0.975, 2.469, -17.272], [-0.032, 9.518, -17.271], [-2.046, 3.476, -17.272], [1.982, 5.49, -17.272], [-3.054, 5.49, -15.504], [2.99, 3.476, -15.504], [0.974, 7.504, -15.502], [-0.033, 4.483, -15.503], [-1.04, 1.461, -15.504], [0.975, 2.469, -14.013], [-0.032, 9.519, -14.01], [-1.04, 6.497, -14.011], [-2.047, 3.476, -14.012], [1.982, 5.49, -14.012], [-1.236, 3.773, -9.841], [-1.233, 1.257, -9.836], [-1.238, 6.289, -9.836], [-3.796, 3.775, -9.836], [-1.238, 8.809, -9.837], [1.237, 6.291, -9.836], [1.239, 3.776, -9.832], [1.241, 1.256, -9.836], [-0.81, 3.772, -8.834], [0.814, 8.812, -8.827], [-0.808, 8.809, -8.831], [-0.807, 1.258, -8.828], [-0.812, 6.291, -8.828], [0.81, 6.294, -8.829], [0.815, 1.257, -8.828], [0.812, 3.776, -8.825], [-1.166, 2.517, -8.018], [-1.165, 5.029, -8.02], [-1.166, 7.552, -8.019], [3.87, 5.033, -8.021], [1.17, 7.552, -8.017], [-3.863, 5.034, -8.015], [1.172, 2.516, -8.017], [1.173, 5.036, -8.019], [-2.515, 2.513, -7.211], [-2.512, 5.035, -7.21], [2.522, 5.034, -7.212], [-2.514, 7.553, -7.209], [0.001, 7.555, -7.027], [0.004, 5.039, -7.029], [5.036, 5.04, -7.027], [0.002, 2.52, -7.027], [-2.516, 6.294, -6.283], [2.521, 3.778, -6.284], [2.521, 6.29, -6.283], [-2.513, 3.773, -6.286], [0.001, 6.297, -6.178], [0.003, 1.262, -6.176], [0.005, 8.815, -6.18], [0.001, 3.78, -6.178], [3.767, 6.292, -5.339], [-3.759, 3.775, -5.341], [3.769, 3.775, -5.341], [-1.269, 6.295, -5.34], [-3.762, 6.295, -5.339], [1.273, 6.294, -5.342], [-1.269, 3.775, -5.337], [1.273, 3.778, -5.341], [-1.272, 7.553, -4.45], [-3.762, 5.034, -4.452], [-1.272, 2.515, -4.45], [3.762, 5.033, -4.451], [-1.273, 5.036, -4.451], [1.272, 7.551, -4.451], [1.273, 5.036, -4.451], [1.272, 2.519, -4.451], [0.0, 0.0, -3.561], [0.0, 2.518, -3.561], [-2.518, 2.518, -3.561], [-2.518, 5.036, -3.561], [2.518, 2.518, -3.561], [2.518, 5.036, -3.561], [0.0, 5.036, -3.561], [0.0, 7.553, -3.561], [0.0, 1.259, -2.67], [0.0, 3.777, -2.67], [-2.518, 3.777, -2.67], [-2.518, 6.294, -2.67], [2.518, 3.777, -2.67], [2.518, 6.294, -2.67], [0.0, 6.294, -2.67], [0.0, 8.812, -2.67], [-3.777, 3.777, -1.78], [1.259, 1.259, -1.78], [-1.259, 1.259, -1.78], [-1.259, 3.777, -1.78], [-1.259, 6.294, -1.78], [3.777, 3.777, -1.78], [1.259, 3.777, -1.78], [1.259, 6.294, -1.78], [-3.777, 5.036, -0.89], [1.259, 2.518, -0.89], [-1.259, 2.518, -0.89], [-1.259, 5.036, -0.89], [-1.259, 7.553, -0.89], [3.777, 5.036, -0.89], [1.259, 5.036, -0.89], [1.259, 7.553, -0.89], [-2.518, 2.518, 0.0], [-2.518, 5.036, 0.0], [0.0, 0.0, 0.0], [0.0, 2.518, 0.0], [0.0, 5.036, 0.0], [0.0, 7.553, 0.0], [2.518, 2.518, 0.0], [2.518, 5.036, 0.0], [-2.518, 3.777, 0.89], [-2.518, 6.294, 0.89], [0.0, 1.259, 0.89], [0.0, 3.777, 0.89], [0.0, 6.294, 0.89], [0.0, 8.812, 0.89], [2.518, 3.777, 0.89], [2.518, 6.294, 0.89], [-1.259, 1.259, 1.78], [-1.259, 3.777, 1.78], [-3.777, 3.777, 1.78], [1.259, 1.259, 1.78], [1.259, 3.777, 1.78], [1.259, 6.294, 1.78], [-1.259, 6.294, 1.78], [3.777, 3.777, 1.78], [-1.259, 2.518, 2.67], [-1.259, 5.036, 2.67], [-3.777, 5.036, 2.67], [1.259, 2.518, 2.67], [1.259, 5.036, 2.67], [1.259, 7.553, 2.67], [-1.259, 7.553, 2.67], [3.777, 5.036, 2.67], [0.0, 0.0, 3.561], [0.0, 2.518, 3.561], [-2.518, 2.518, 3.561], [-2.518, 5.036, 3.561], [2.518, 2.518, 3.561], [2.518, 5.036, 3.561], [0.0, 5.036, 3.561], [0.0, 7.553, 3.561], [-2.518, 6.294, 4.445], [2.518, 6.294, 4.444], [-2.517, 3.776, 4.445], [2.522, 3.777, 4.446], [0.0, 1.259, 4.455], [0.001, 3.777, 4.455], [0.002, 8.812, 4.456], [0.001, 6.294, 4.455], [1.275, 6.294, 5.339], [-1.273, 6.295, 5.339], [3.762, 6.295, 5.339], [-1.273, 3.777, 5.34], [-3.762, 6.294, 5.339], [-3.761, 3.774, 5.342], [1.276, 3.777, 5.338], [3.766, 3.776, 5.342], [-3.761, 5.035, 6.23], [1.275, 5.036, 6.229], [1.275, 7.55, 6.232], [3.76, 5.036, 6.23], [-1.273, 2.518, 6.229], [-1.274, 5.036, 6.228], [1.274, 2.517, 6.229], [-1.274, 7.552, 6.231], [0.0, 5.038, 7.064], [0.0, 2.518, 7.066], [-0.001, 0.0, 7.064], [-0.0, 7.554, 7.066], [2.52, 7.551, 7.178], [2.517, 5.038, 7.177], [-2.516, 5.034, 7.176], [2.517, 2.519, 7.176], [-0.001, 3.779, 7.915], [-0.003, 8.813, 7.918], [-0.001, 1.259, 7.918], [0.002, 6.295, 7.919], [2.52, 3.778, 8.102], [-2.519, 3.776, 8.104], [2.519, 6.294, 8.107], [-2.518, 6.295, 8.102], [1.165, 8.808, 8.911], [-1.169, 8.812, 8.912], [1.169, 6.292, 8.914], [1.168, 3.776, 8.907], [-1.168, 6.296, 8.91], [1.168, 1.261, 8.909], [-1.168, 3.777, 8.91], [-1.167, 1.262, 8.913], [0.813, 2.519, 9.72], [0.812, 5.032, 9.722], [0.806, 7.55, 9.721], [4.226, 5.036, 9.718], [-0.815, 7.554, 9.723], [-4.224, 5.036, 9.718], [-0.808, 2.52, 9.721], [-0.809, 5.037, 9.717], [1.241, 2.519, 10.728], [3.798, 5.037, 10.725], [1.235, 7.547, 10.727], [1.24, 5.034, 10.729], [-1.241, 7.553, 10.73], [-1.236, 5.037, 10.724], [-3.795, 5.036, 10.724], [-1.237, 2.519, 10.728], [-2.44, 3.33, 14.834], [-0.427, 9.371, 14.833], [0.582, 2.322, 14.832], [1.589, 5.343, 14.834], [-1.434, 6.35, 14.834], [-3.447, 5.343, 16.326], [0.581, 7.358, 16.326], [3.603, 6.35, 16.326], [-0.425, 4.336, 16.325], [2.595, 3.329, 16.326], [-2.44, 3.329, 18.094], [-0.425, 9.372, 18.094], [0.582, 2.322, 18.093], [1.589, 5.343, 18.094], [-1.432, 6.35, 18.094], [0.582, 7.357, 19.699], [-0.425, 4.336, 19.699], [3.603, 6.35, 19.699], [2.596, 3.329, 19.699], [-3.447, 5.343, 19.7], [-1.432, 6.35, 21.352], [-2.439, 3.329, 21.352], [1.589, 5.343, 21.352], [0.582, 2.322, 21.352], [-0.425, 9.371, 21.352], [0.582, 7.357, 23.005], [-0.425, 4.336, 23.005], [3.603, 6.35, 23.005], [2.596, 3.329, 23.005], [-3.446, 5.343, 23.005]]}}], "notes_on_the_results": {"notes": ["at hole barriers under 0.59 eV the Fermi level is inside r²SCAN's own valence band, whose holes may hold the barrier up", "the search could add or remove atoms at the chemical potentials given, as if from a reservoir, and the interface energy includes what that gained; had the two crystals been their only source, with pure elements left over, the same cells would give 2.86 J/m², or less if those elements reacted in turn"]}, "run_times": ["structure search with the learned potential PET-MAD (237 atoms): 1,626 s on 16 vCPUs (AMD EPYC).", "r²SCAN relaxation in our DFT code (237 atoms): 356 s on 16 vCPUs (Intel Xeon).", "r²SCAN single point in our DFT code (237 atoms): 1,769 s on 16 vCPUs (Intel Xeon)."]}